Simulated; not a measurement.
{"formula": "ThN", "space_group": "Fm-3m", "property": "relaxed structure and ground state", "method": {"name": "OFR2", "program": "VASP 6.6.1", "in_general": "The crystal is relaxed with density functional theory in VASP, a plane-wave PAW code, using OFR2, a meta-GGA functional that takes the density's Laplacian in place of the orbitals' kinetic energy, with spin. DFT starts from a learned potential's guess (PET-MAD or PET-OMat) where that lies near the starting structure, and from the starting structure too where the guess goes far. A few collinear magnetic orders are tried wherever a moment survives, and the relaxation keeps the starting symmetry unless such an order lowers it. All this is at 0 K, for perfectly ordered crystals, without zero-point energy, spin–orbit coupling, a Hubbard U or long-range dispersion forces. VASP gives the energies, forces and stresses, and our own optimiser moves the atoms and the cell, with the stress corrected for the finite cutoff. In our tests 14 of 17 magnets with up to four atoms gave a result, for 4 to 38 core-hours each, and most larger ones hadn't after three hours on 16 CPUs. Its stress missed its energy's slope by enough to move the volumes of elemental H, Mn and Fe by 4 to 5%, and its forces on Zr were noisy by up to 0.08 eV/Å. Two elements that it doesn't take here converged in it to energies that seem too low by over 0.1 eV per atom, and a compound could do the same.", "caveats": ["In our tests this functional took one or more elements, which it isn't run on, to energies that seem too low by over 0.1 eV per atom. A compound could do the same."]}, "notes": ["Thorium has no stable isotope, so this crystal is radioactive."], "values": {"volume_Å3_per_atom": 16.95, "density_g_per_cm3": 12.05, "formation_energy_eV_per_atom": -1.721, "band_gap_eV": 0.0, "magnetic_order": "none"}, "structure": {"cell": {"a": 5.137}, "sites": [["Th", "4a", 0, 0, 0], ["N", "4b", 0.5, 0.5, 0.5]], "relaxed_in": "OFR2", "starting_structure": "a measured one from the Crystallography Open Database", "before_relaxation": {"space_group": "Fm-3m", "cell": {"a": 5.15}, "sites": [["Th", "4a", 0, 0, 0], ["N", "4b", 0.5, 0.5, 0.5]]}}, "measured": ["Measured at an unlisted temperature: a = 5.150 Å (Holleck and Smailos, Journal of Nuclear Materials 91, 237, 1980; COD 1538279). The relaxed volume is 0.8% smaller."], "notes_on_the_results": {"notes": ["Relaxed ThN: space group Fm-3m, 2 atoms in the primitive cell, 16.95 Å³ per atom, 12.05 g/cm³", "Neighbours: Th has 6 N at 2.57 Å and 12 Th at 3.63 Å [ThN₆ octahedron]. N has 6 Th at 2.57 Å.", "Formation energy: −1.721 eV per atom, from fcc Th (space group Fm-3m) and N₂ molecules.", "Magnetism: no moments. No lower state came from starting with parallel spins. The first, coarse run had moments, which died in the relaxation.", "Band gap (OFR2): none, so it is a metal. The density of states at the Fermi level, averaged over about 0.1 eV, is 0.52 per eV per atom."]}, "run_times": {"this_calculation": ["VASP, OFR2 single point, 3 runs (2 atoms, light settings): from 25 s (11×11×11 k-mesh) to 51 s (5×5×5 k-mesh, spin-polarised) on 4 vCPUs (AMD EPYC), summing to 2.1 min.", "The learned potential PET-OMat, finite-difference Hessian to precondition DFT's relaxation, 3 runs (2 atoms): 9 to 10 s each on 4 vCPUs (Intel Xeon), summing to 29 s.", "VASP, OFR2 relaxation, 3 runs (2 atoms, 3 steps): from 2.3 min (15×15×15 k-mesh) to 4.1 min (11×11×11 k-mesh, spin-polarised) on 4 vCPUs (AMD EPYC), summing to 9.7 min.", "VASP, OFR2 single point with band energies (2 atoms, 11×11×11 k-mesh, bands at 132 k-points): 68 s on 4 vCPUs (AMD EPYC).", "Together these used 54 vCPU-minutes."]}}